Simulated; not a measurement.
{"formula": "La2MnCrO6", "space_group": "P-1", "property": "relaxed structure and formation energy", "method": {"name": "r²SCAN+U (U = 1.7 eV on Mn and 1 eV on Cr)", "program": "dft", "known_error": "On oxides and halides with a U in our tests, it missed measured formation enthalpies by 0.03 eV per atom and volumes by 1% on average. Its competing phases and elements may have used any of our builds. Put on one zero, their energies agreed within 0.13 meV per atom in nine of ten, but about one magnetic run in fifty ended in another state."}, "notes": ["A learned potential took the relaxation's first steps, and DFT finished it. No distortion of lower symmetry was looked for, except any that an order of spins or orbitals brings, so the crystal may be unstable against one.", "The hull is built from a list of measured and predicted phases of these elements, in the same method. Most of those were relaxed by a learned potential and then loosely by DFT, which in a few left the potential's cell as it was.", "The energies of the metals with a U, and of O₂, F₂ and Cl₂, each have a shift that is fitted to measured formation enthalpies.", "A label such as La1 counts that element's sites, in the structure's order.", "The formation energy is relative to double hcp La, Mn's fitted energy, Cr's fitted energy and O₂'s fitted energy.", "The relaxed crystal is itself among the listed phases, one from the Materials Project.", "Its gap is called direct or indirect in the zone of the magnetic cell, which is twice as large as the crystal's primitive cell and folds its bands.", "In our tests on oxides, the gap in r²SCAN with a U missed measured ones by 0.5 eV on average, and was about as often too wide as too narrow.", "r²SCAN+U can choose the wrong magnetic order, or give one to a crystal that really has none."], "caution": "Some of these results are doubtful; see the notes after them.", "structure": {"cell": {"a": 5.601, "b": 5.612, "c": 7.663, "alpha": 89.51, "beta": 89.57, "gamma": 86.42}, "sites": [["La", "2i", 0.0038, 0.5322, 0.2506], ["La", "2i", 0.4914, 0.0295, 0.2496], ["Mn", "1a", 0, 0, 0], ["Mn", "1h", 0.5, 0.5, 0.5], ["Cr", "1b", 0, 0, 0.5], ["Cr", "1e", 0.5, 0.5, 0], ["O", "2i", 0.0746, 0.013, 0.7537], ["O", "2i", 0.2085, 0.2673, 0.4604], ["O", "2i", 0.2306, 0.2941, 0.0388], ["O", "2i", 0.2792, 0.7878, 0.0393], ["O", "2i", 0.2836, 0.7759, 0.4593], ["O", "2i", 0.4269, 0.5158, 0.7461]], "relaxed_in": "r²SCAN+U (U = 1.7 eV on Mn and 1 eV on Cr)", "before_relaxation": {"source": "a calculated one from the Materials Project", "space_group": "P-1", "cell": {"a": 5.631, "b": 5.722, "c": 7.763, "alpha": 89.54, "beta": 89.55, "gamma": 86.79}, "sites": [["La", "2i", 0.0055, 0.5434, 0.2501], ["La", "2i", 0.4875, 0.0432, 0.2496], ["Mn", "1a", 0, 0, 0], ["Mn", "1h", 0.5, 0.5, 0.5], ["Cr", "1b", 0, 0, 0.5], ["Cr", "1e", 0.5, 0.5, 0], ["O", "2i", 0.0826, 0.022, 0.7535], ["O", "2i", 0.1989, 0.2776, 0.4545], ["O", "2i", 0.2218, 0.3039, 0.0441], ["O", "2i", 0.2882, 0.7966, 0.0417], ["O", "2i", 0.2955, 0.787, 0.4549], ["O", "2i", 0.4161, 0.5237, 0.7459]]}}, "values": {"formation_energy_eV_per_atom": -3.085, "energy_above_hull_meV_per_atom": 20, "band_gap_eV": 1.07, "gap_is_direct": false, "least_direct_gap_eV": 1.22, "density_g_per_cm3": 6.64, "volume_Å3_per_atom": 12.02, "magnetic_order": "antiferromagnetic", "kind_of_order_is_decided_in_this_method": true, "net_moment_μB_per_formula_unit": 0.0, "dimensions_of_bonding": 3, "is_polar": false, "nearest_neighbours_Å": {"Mn–O": 1.93, "Cr–O": 1.98, "La–O": 2.41}, "neighbours": {"La1": "11 O (8 at 2.41 to 2.73 and 3 at 3.12 to 3.28 Å) [1 more O at 3.34 Å]", "La2": "9 O at 2.43 to 3.07 Å [3 more O at 3.19 to 3.21 Å]", "Mn1 and Mn2": "6 O (4 at 1.93 and 2 at 2.18 Å) [MnO₆ octahedron, uneven bonds]", "Cr1 and Cr2": "6 O at 1.98 to 2.00 Å [CrO₆ octahedron]", "O1": "1 Mn at 1.93 Å, 1 Cr at 1.99 Å (Mn–O–Cr 155°) and 4 La (2 at 2.43 to 2.56 and 2 at 3.12 to 3.19 Å)", "O2 and O3": "1 Cr at 1.98 Å, 1 Mn at 2.18 Å and 3 La at 2.41 to 2.73 Å", "O4 and O5": "1 Mn at 1.93 Å, 1 Cr at 1.99 to 2.00 Å (Mn–O–Cr 156 to 157°) and 3 La at 2.47 to 2.83 Å", "O6": "1 Mn at 1.93 Å, 1 Cr at 1.99 Å (Mn–O–Cr 156°) and 3 La (1 at 2.44, 1 at 2.62 and 1 at 3.07 Å)"}, "shortest_distances_of_other_pairs_Å": {"La–Mn": 3.24, "La–Cr": 3.25, "La–La": 3.8, "Mn–Cr": 3.83}, "lowest_mixture_of_other_formulas": [{"formula": "LaCrO3", "space_group": "Pnma", "share_of_atoms": 0.5, "formation_energy_eV_per_atom": -3.199, "structure_is_from": "the Materials Project"}, {"formula": "LaMnO3", "space_group": "Pnma", "share_of_atoms": 0.5, "formation_energy_eV_per_atom": -3.01, "structure_is_from": "the Materials Project"}], "energy_above_that_mixture_meV_per_atom": 20}, "notes_on_the_results": {"notes": ["Through its 11 O, La1 shares faces with 4 La, 3 Mn and 3 Cr, edges with 2 La, 1 Mn and 1 Cr, and corners with 9 La. Through its 9 O, La2 shares faces with 3 La, 1 Mn and 1 Cr, edges with 3 La, 3 Mn and 3 Cr, and corners with 7 La. Through its 6 O, Mn1 shares faces with 2 La, edges with 6 La, and corners with 6 Cr. Through its 6 O, Mn2 shares faces with 6 La, edges with 2 La, and corners with 6 Cr. Through its 6 O, each Cr shares faces with 4 La, edges with 4 La, and corners with 6 Mn.", "Another structure of this formula, one from the Materials Project in space group P2_1/c, lies 7 meV per atom above the crystal.", "Occupations of the d shells' natural orbitals, out of 1 for each spin, with U = 1 eV on Cr and 1.7 eV on Mn: Mn1, majority 0.99 × 3, 0.98, 0.43 and minority 0.25, 0.16, 0.10, 0.08 × 2; Mn2, majority 0.99 × 3, 0.97, 0.43 and minority 0.25, 0.16, 0.10, 0.08 × 2; Cr1, majority 0.98 × 3, 0.34, 0.28 and minority 0.24, 0.23, 0.11, 0.10 × 2; Cr2, majority 0.98 × 3, 0.33, 0.28 and minority 0.24, 0.23, 0.11, 0.10 × 2.", "The electrons with a U may settle in several states, and this is the lowest that a search found in this cell."]}, "run_times": {"relaxation_and_ground_state": ["The learned potential PET-OMat, first guess at the structure, which DFT may not use (20 atoms): 11 s on 4 vCPUs (Intel Xeon).", "r²SCAN+U single point, 46 runs (spin-polarised): from 7 s (40 atoms, 12 k-points, light settings) to 98 s (40 atoms, 90 k-points) on 16 vCPUs, summing to 24 min.", "r²SCAN+U search for the lowest filling of the orbitals (20 atoms, 12 k-points, spin-polarised, light settings): 81 s on 4 vCPUs (AMD EPYC).", "r²SCAN+U search for the lowest filling of the orbitals (40 atoms, 8 k-points, spin-polarised, light settings): 13 s on 16 vCPUs (AMD EPYC).", "r²SCAN+U relaxation, 2 runs (spin-polarised, 6 steps): 38 s (40 atoms, 3×3×3 k-mesh) and 42 s (20 atoms, 80 k-points) on 16 vCPUs (AMD EPYC).", "r²SCAN+U single point with band energies, 2 runs (40 atoms, 90 k-points, spin-polarised): 88 s (bands at 51 k-points) and 2.5 min (bands at 89 k-points) on 16 vCPUs (AMD EPYC).", "Together these used 8.0 vCPU-hours."]}}